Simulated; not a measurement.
{"formula": "BaIrIn5", "space_group": "P4/mmm", "property": "Bader charges", "method": {"name": "r²SCAN, with Bader's analysis of the density", "program": "our DFT code", "known_error": "In our tests on over 100 crystals, our DFT code's and VASP's mean charges of an element differed by 0.01 e in the median, and by about 0.3 e at most, in perchlorates, where our DFT code's match a calculation with all the electrons."}, "notes": ["Sites are numbered by element in the order of the structure's list, and are given only where an element's atoms differ by 0.05 e or more.", "A Bader charge is not an oxidation state: in a salt it's usually smaller, and in an alloy it also counts how the atoms share the space.", "Our own script averages the atoms' charges, and gives any maximum of the density on a bond between two like atoms of a non-metal or metalloid to those atoms.", "Electrons between the atoms, as in an electride, count as an atom's unless the density has a maximum there.", "The values leave out spin–orbit coupling."], "values": {"mean_charges_e": {"Ba": 1.02, "Ir": -1.34, "In": 0.06}, "charges_of_unlike_sites_e": {"In1": -0.4, "In2": 0.18}, "mean_basin_volumes_Å3": {"Ba": 25.1, "Ir": 26.2, "In": 26.0}}, "structure": {"cell": {"a": 4.803, "c": 7.864}, "sites": [["Ba", "1a", 0, 0, 0], ["Ir", "1b", 0, 0, 0.5], ["In", "1c", 0.5, 0.5, 0], ["In", "4i", 0, 0.5, 0.3139]], "relaxed_in": "r²SCAN", "starting_structure": "a calculated one from the Alexandria database"}, "ground_state": {"method": "r²SCAN", "program": "our DFT code", "energy_above_hull_meV_per_atom": 93, "magnetic_order": "none"}, "run_times": {"this_property": ["Our DFT code, r²SCAN single point with Bader charges (7 atoms, 500 k-points): 20 s on 4 vCPUs (Intel Xeon)."]}}